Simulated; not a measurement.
{"property": "energy of a planar fault", "host": "Cu3Pd", "host_structure": "L1₂", "fault": "superlattice intrinsic stacking fault on (1 1 1), with a shift of 1/3[-1 -1 2]", "series": ["The superlattice intrinsic stacking fault on (1 1 1), with a shift of 1/3[-1 -1 2] in L1₂ crystals", "Planar faults in L1₂ Cu3Pd"], "definition": "The energy is the excess over the perfect crystal, for each unit of the fault's area. A negative energy means that the faulted crystal lies below the perfect one.", "method": "r²SCAN, with plane waves and PAW, in a periodic cell of 44 atoms with no vacuum, and one fault in its 23 Å. The learned potential PET-MAD relaxed 4 shaken starts, and 4 in cells doubled in the plane. r²SCAN relaxed the ideal structure, the potential's lowest and a shake of the best, with the atoms and the cell's third vector free. No atom was added or removed. The plane waves faded out smoothly about a cutoff of 450 eV, with Gaussian smearing of 0.2 eV, and energies are taken to zero width. It was relaxed on 8×8×2 k-points, and its energy is on 16×16×4. The DFT code's search for lower electronic states ran on each final structure, on the coarser mesh, and included magnetic ones. PBEsol, RPBE and LDA repeated it as single points on r²SCAN's structures, at 360, 360 and 360 eV. The structures were scaled by 0.995 for PBEsol, 1.024 for RPBE and 0.984 for LDA, which brings the pure host to that functional's own volume. There is no spin–orbit coupling, and no vibration or temperature. Neighbours are listed out to 3.17 Å, or to 1.22 times the nearest one's distance if that is more.", "known_errors": "This method missed its check against measurements. On 15 faults in eight ordered metals the median error was 41% (57 mJ/m²), 13 were too high, seven of them twofold or more, and only 52 of 75 pairs were in the right order. Cells half as long again moved 14 faults' energies by 1.2 mJ/m² (0.5%) on average, and at most by 9 (2.5%). A search with about three times the starts changed none of 19 boundaries drawn at random. A metal's expansion is an estimate, corrected by the finer mesh's stress and a guessed stiffness, and can differ by 0.05 Å from its relaxed structure's.", "fault_energy_mJ_per_m2": {"r2SCAN": -31.4, "PBEsol": -18.7, "RPBE": -20.7, "LDA": -24.0}, "agreement": "The methods agree on the sign. They span 12.7, or 54% of their mean size.", "at_the_fault_r2SCAN": {"energy_for_each_cell_of_the_plane_meV": -45.8, "area_of_that_cell_ang2": 23.36, "on_the_coarser_mesh_mJ_per_m2": -43.1, "expansion_along_the_normal_ang": -0.02, "nearest_inequivalent_atoms": [{"element": "Cu", "height_ang": -1.07, "neighbours_ang": "2 Cu at 2.527, 4 Cu at 2.582, 3 Pd at 2.597, 1 Pd at 2.609, 2 Cu at 2.666", "bader_charge_e": 0.12}, {"element": "Pd", "height_ang": 1.03, "neighbours_ang": "6 Cu at 2.597, 6 Cu at 2.608", "bader_charge_e": -0.37}, {"element": "Cu", "height_ang": 1.05, "neighbours_ang": "2 Cu at 2.527, 4 Cu at 2.582, 3 Pd at 2.597, 1 Pd at 2.609, 2 Cu at 2.666", "bader_charge_e": 0.12}, {"element": "Pd", "height_ang": 3.15, "neighbours_ang": "9 Cu at 2.597, 3 Cu at 2.606", "bader_charge_e": -0.38}, {"element": "Cu", "height_ang": 3.17, "neighbours_ang": "2 Cu at 2.583, 4 Cu at 2.590, 1 Pd at 2.592, 2 Pd at 2.597, 2 Cu at 2.603, 1 Pd at 2.608", "bader_charge_e": 0.13}, {"element": "Cu", "height_ang": 5.28, "neighbours_ang": "4 Cu at 2.591, 2 Cu at 2.597, 3 Pd at 2.597, 2 Cu at 2.603, 1 Pd at 2.606", "bader_charge_e": 0.13}, {"element": "Pd", "height_ang": 5.28, "neighbours_ang": "3 Cu at 2.592, 9 Cu at 2.597", "bader_charge_e": -0.39}]}, "starts_on_the_coarser_mesh_r2SCAN": [{"start": "the ideal structure", "atoms": 44, "energy_mJ_per_m2": -43.1, "sideways_move_from_the_ideal_ang": 0.0, "ended": "as the one given"}, {"start": "the potential's lowest", "atoms": 44, "energy_mJ_per_m2": -43.1, "sideways_move_from_the_ideal_ang": 0.0}, {"start": "a shake of the best", "atoms": 44, "energy_mJ_per_m2": -43.1, "sideways_move_from_the_ideal_ang": 0.0}], "perfect_crystal_r2SCAN": {"space_group": "Pm-3m (221)", "unstrained_cell_to_which_the_indices_refer": {"a_ang": 3.672, "b_ang": 3.672, "c_ang": 3.672, "alpha": 90.0, "beta": 90.0, "gamma": 90.0}, "bulk_modulus_at_fixed_shape_and_sites_GPa": 168, "atoms": [{"element": "Cu", "neighbours_ang": "8 Cu at 2.597, 4 Pd at 2.597", "bader_charge_e": 0.13}, {"element": "Pd", "neighbours_ang": "12 Cu at 2.597", "bader_charge_e": -0.39}]}, "structure_r2SCAN": {"space_group": "P-3m1 (164)", "cell_ang": [[5.194, 0.0, 0.0], [2.597, 4.498, 0.0], [0.0, 0.0, 23.312]], "atoms_ang": ["Cu 3.896 3.748 1.068", "Cu 5.194 1.500 1.068", "Cu 6.491 3.748 1.068", "Pd 2.597 1.499 1.070", "Cu 3.896 0.749 3.189", "Cu 2.597 3.000 3.189", "Cu 1.297 0.749 3.189", "Pd 5.194 2.998 3.193", "Cu 1.301 2.247 5.310", "Cu 2.597 0.004 5.310", "Cu 3.892 2.247 5.310", "Pd 0.000 0.000 5.311", "Cu 3.898 3.746 7.422", "Cu 5.194 1.503 7.422", "Cu 6.489 3.746 7.422", "Pd 2.597 1.499 7.445", "Cu 3.930 0.730 9.538", "Cu 2.597 3.039 9.538", "Cu 1.264 0.730 9.538", "Pd 5.194 2.998 9.559", "Cu 3.860 3.768 11.666", "Cu 5.194 1.459 11.666", "Cu 6.527 3.768 11.666", "Pd 2.597 1.499 11.644", "Cu 3.892 0.752 13.781", "Cu 2.597 2.995 13.781", "Cu 1.302 0.752 13.781", "Pd 5.194 2.998 13.759", "Cu 1.295 2.251 15.893", "Cu 2.597 -0.004 15.893", "Cu 3.898 2.251 15.893", "Pd 0.000 0.000 15.892", "Cu 3.894 3.749 18.015", "Cu 5.194 1.498 18.015", "Cu 6.493 3.749 18.015", "Pd 2.597 1.499 18.011", "Cu 3.895 0.750 20.136", "Cu 2.597 2.998 20.136", "Cu 1.299 0.750 20.136", "Pd 5.194 2.998 20.134", "Cu 1.298 2.249 22.258", "Cu 2.597 0.000 22.258", "Cu 3.895 2.249 22.258", "Pd 0.000 0.000 22.258"]}, "run_times": ["r²SCAN relaxation of the perfect crystal, in the DFT code (4 atoms): 22 s on 8 vCPUs (AMD EPYC).", "a search of a boundary's structures on the learned potential PET-MAD (44 atoms): 59 s on 16 vCPUs (Intel Xeon).", "r²SCAN relaxation of a fault, with single points of it and of the perfect crystal, in the DFT code (44 atoms): 1,481 s on 16 vCPUs (Intel Xeon).", "PBEsol search for the perfect crystal's volume, in the DFT code (4 atoms): 15 s on 8 vCPUs (Intel Xeon).", "PBEsol single points on r²SCAN's structures, in the DFT code (44 atoms): 365 s on 16 vCPUs (Intel Xeon 6975P-C).", "RPBE search for the perfect crystal's volume, in the DFT code (4 atoms): 21 s on 8 vCPUs (Intel Xeon).", "RPBE single points on r²SCAN's structures, in the DFT code (44 atoms): 405 s on 16 vCPUs (Intel Xeon 6975P-C).", "LDA search for the perfect crystal's volume, in the DFT code (4 atoms): 13 s on 8 vCPUs (Intel Xeon).", "LDA single points on r²SCAN's structures, in the DFT code (44 atoms): 262 s on 16 vCPUs (Intel Xeon 6975P-C)."]}